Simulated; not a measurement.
{"formula": "PtScF6", "space_group": "P-1", "property": "Bader charges", "method": {"name": "r²SCAN, with Bader's analysis of the density", "program": "our DFT code", "known_error": "In our tests on over 100 crystals, our DFT code's and VASP's mean charges of an element differed by 0.01 e in the median, and by about 0.3 e at most, in perchlorates, where our DFT code's match a calculation with all the electrons."}, "notes": ["A Bader charge is not an oxidation state: in a salt it's usually smaller, and in an alloy it also counts how the atoms share the space.", "Our own script averages the atoms' charges, and gives any maximum of the density on a bond between two like atoms of a non-metal or metalloid to those atoms.", "The values leave out spin–orbit coupling.", "The remaining notes are on the crystal's structure and ground state.", "The magnetic orders were compared without spin–orbit coupling, which is strong on Pt, and can change which is lowest.", "r²SCAN can choose the wrong magnetic order, or give one to a crystal that really has none."], "caution": "The crystal's structure or ground state is in some doubt; see the notes after the results.", "structure": {"cell": {"a": 5.12, "b": 5.118, "c": 5.557, "alpha": 63.66, "beta": 89.53, "gamma": 61.51}, "sites": [["Pt", "1a", 0, 0, 0], ["Sc", "1f", 0.5, 0, 0.5], ["F", "2i", 0.1168, 0.1323, 0.2464], ["F", "2i", 0.2369, 0.149, 0.7485], ["F", "2i", 0.4112, 0.4688, 0.2664]], "relaxed_in": "r²SCAN", "starting_structure": "a calculated one from the Alexandria database"}, "values": {"mean_charges_e": {"Pt": 1.74, "Sc": 2.26, "F": -0.67}, "mean_basin_volumes_Å3": {"Pt": 14.6, "Sc": 8.3, "F": 14.7}}, "ground_state": {"method": "r²SCAN", "program": "our DFT code", "energy_above_hull_meV_per_atom": 81, "magnetic_order": "antiferromagnetic"}, "notes_on_the_results": {"notes": ["The remaining notes are on the crystal's structure and ground state.", "Without a U, the gap in r²SCAN of a compound with moments on an open d shell can be several times too narrow."]}, "run_times": {"this_property": ["Our DFT code, r²SCAN single point with Bader charges (16 atoms, 192 k-points, spin-polarised): 26 s on 16 vCPUs (AMD EPYC)."]}}